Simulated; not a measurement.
{"formula": "Ti3WGa2", "space_group": "P4/mmm", "property": "orbital make-up of the electronic states", "method": {"name": "r²SCAN, with Löwdin's projections of the states", "program": "our DFT code", "known_error": "In our tests on 61 crystals, our DFT code and VASP agreed within 0.05 eV on a centre and 1 point on a share nine times in ten, but another choice of orbitals often changes a share by 10 to 60% of itself, and typically moves a centre by 0.1 eV, or by 0.3 for an early metal's d and 0.7 for a metal's p."}, "notes": ["Our DFT code projects the states on free atoms' orbitals, made orthogonal by Löwdin's method, and our own script averages over energy, so counts and shares are approximate.", "A shell's centre is the mean energy of the middle 80% of its filled states, over all its element's atoms, and its marks are the means around their 10% and 90% points. Its count includes its share of the bonds, so a formally empty shell has one too.", "Energies are from the Fermi level, and states are counted down to −17 eV. A shell may have gaps between its marks, so its centre is a mean and needn't be a level. Weight in a distant band can pull a mark far out, and the centre too.", "Densities of states are of both spins, and are converged to about 5%, except beside narrow peaks and in dips. Those at the Fermi level are averaged over about 0.1 eV, so beside a steep edge they take in its tail.", "The rest of the states lies in shells that aren't named, such as most elements' outer s, or in no orbital, as between the atoms. Most metals' empty p shells aren't projected on, so their neighbours' counts and shares take in part of that weight.", "These states are calculated without spin–orbit coupling, which would split W 5d.", "The remaining notes are on the crystal's structure and ground state.", "r²SCAN can give a metal moments that are too large, or that the real one lacks, and can choose the wrong order."], "caution": "The crystal's structure or ground state is in some doubt; see the notes after the results.", "structure": {"cell": {"a": 3.242, "c": 9.009}, "sites": [["Ti", "1a", 0, 0, 0], ["Ti", "2g", 0, 0, 0.3365], ["W", "1d", 0.5, 0.5, 0.5], ["Ga", "2h", 0.5, 0.5, 0.1746]], "relaxed_in": "r²SCAN", "starting_structure": "a calculated one from the Alexandria database"}, "values": {"filled_shells": {"Ti 3d": {"electrons_per_atom": 2.9, "centre_eV": -1.68, "lower_mark_eV": -4.3, "upper_mark_eV": -0.4}, "W 5d": {"electrons_per_atom": 5.1, "centre_eV": -1.88, "lower_mark_eV": -3.6, "upper_mark_eV": -0.7}, "Ga 4s": {"electrons_per_atom": 1.2, "centre_eV": -6.97, "lower_mark_eV": -8.9, "upper_mark_eV": -3.7}, "Ga 4p": {"electrons_per_atom": 2.5, "centre_eV": -2.91, "lower_mark_eV": -6.6, "upper_mark_eV": -0.8}}, "states_at_the_fermi_level_per_eV_per_atom": 0.44, "mean_states_per_eV_per_atom_in_ranges_from_the_fermi_level": {"−1.5 to 0 eV": 0.93, "−0.3 to 0 eV": 0.56, "0 to 0.3 eV": 0.43, "0 to 1.5 eV": 0.83}, "shares_at_the_fermi_level_percent": {"Ti 3d": 70, "W 5d": 16, "Ga 4p": 10, "the rest": 3}, "states_at_the_fermi_level_per_eV_per_atom_of_its_element": {"Ti 3d": 0.62, "W 5d": 0.41, "Ga 4s": 0.006, "Ga 4p": 0.14}}, "ground_state": {"method": "r²SCAN", "program": "our DFT code", "energy_above_hull_meV_per_atom": 42, "magnetic_order": "ferromagnetic", "kind_of_order_is_decided_in_this_method": false}, "notes_on_the_results": {"notes": ["Within 1.5 eV of the Fermi level the density of states, per eV and atom and averaged over about 0.1 eV, is highest (1.67) at the upper end of that range. Within 1.5 eV of the Fermi level it is lowest (0.43) at +0.15 eV.", "The remaining notes are on the crystal's structure and ground state.", "The magnetic order is undecided, since the lowest states are too close to rank with confidence."]}, "run_times": {"this_property": ["Our DFT code, r²SCAN single point with density of states (6 atoms, 484 k-points, 3,200-point k-mesh for the density of states, spin-polarised): 20 s on 16 vCPUs (AMD EPYC)."]}}